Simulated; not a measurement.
{"formula": "HfTiNi4", "space_group": "F-43m", "property": "electric field gradients and quadrupole couplings", "method": {"name": "r²SCAN", "program": "our DFT code", "known_error": "In our tests on 74 crystals, 83 quadrupole couplings of various elements lay typically 10% from the measured ones, and within 25% four times in five, though small ones can be far off."}, "notes": ["The gradients are for atoms at rest. Vzz is the tensor's principal value of largest size. A coupling is the size of eQVzz/h, for the isotope's tabulated quadrupole moment Q (Stone, IAEA, INDC(NDS)-0833, 2021).", "Spin–orbit coupling is left out, which can move the gradients at and beside Hf. In our tests it moved some heavy elements' by next to nothing, and Bi's in Bi₂Se₃ by over half.", "The gradient at Ni is less sure than the known error says. In our repeats of gradients over 0.3 × 10²¹ V/m² that passed our other checks, our DFT code's and VASP's sizes differed by over a quarter at 17 of 48 sites of Ni and 12 of 44 of Ir, against 4% of all others."], "structure": {"cell": {"a": 6.757}, "sites": [["Hf", "4a", 0, 0, 0], ["Ti", "4c", 0.25, 0.25, 0.25], ["Ni", "16e", 0.6245, 0.6245, 0.6245]], "relaxed_in": "r²SCAN", "starting_structure": "a calculated one from the Alexandria database"}, "values": {"sites": {"Hf": {"Vzz_1e21_V_per_m2": 0.0}, "Ti": {"Vzz_1e21_V_per_m2": 0.0}, "Ni": {"Vzz_1e21_V_per_m2": -2.25, "asymmetry": 0.0, "Vzz_axis": "along ⟨111⟩", "isotope": "61Ni", "quadrupole_coupling_size_MHz": 8.8, "highest_NQR_line_MHz": 4.4}}}, "ground_state": {"method": "r²SCAN", "program": "our DFT code", "energy_above_hull_meV_per_atom": 74, "magnetic_order": "none"}, "notes_on_the_results": {"notes": ["Among the atoms of Ni, Vzz lies along 4 different directions.", "By Löwdin's projections, Ni's d orbitals hold 8.80 electrons, and dxy + dx²−y² − (dxz + dyz)/2 − dz² is +0.03, with z along the axis of Vzz. These counts move charge from anions to cations, so they compare only between sites with like neighbours, and to about 0.03 electron. A positive imbalance makes Vzz more positive, but uneven p orbitals, which aren't counted, often outweigh it."]}, "run_times": {"this_property": ["Our DFT code, r²SCAN single point with electric field gradients, 2 runs (6 atoms): 10 s (13×13×13 k-mesh) and 18 s (17×17×17 k-mesh) on 4 vCPUs (AMD EPYC).", "Our DFT code, r²SCAN single point (6 atoms, 11×11×11 k-mesh): 9 s on 4 vCPUs (AMD EPYC).", "Together these used 2.5 vCPU-minutes."]}}